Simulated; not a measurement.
{"formula": "Mg2TaNb2O8", "space_group": "P-1", "property": "elastic stiffness", "method": {"name": "r²SCAN, from the stresses under strains of about 1% with the atoms relaxed, at 0 K", "program": "dft", "known_error": "In our tests of r²SCAN on semiconductors and insulators without moments, the bulk modulus was typically 6% from the measured one (167 crystals), and the shear modulus 4%, mostly too high (57). The strained cells have tetrahedra with Blöchl's correction."}, "notes": ["The constants are the independent ones, in Voigt's notation, with x along a and y in the plane of a and b.", "The first three moduli are a polycrystal's, as Hill's means of Reuss's and Voigt's bounds, and they give the sound speeds and the Debye temperature. The hydrostatic bulk modulus is a single crystal's, in the limit of zero pressure. The minimum conductivity is Cahill's estimate of what vibrations alone would carry in the same solid fully disordered, at high temperature, and isn't the crystal's.", "An elastically stable crystal can still have unstable vibrations.", "The values leave out spin–orbit coupling."], "caution": "The crystal's structure or ground state is in some doubt; see the notes after the results.", "structure": {"cell": {"a": 5.169, "b": 5.91, "c": 9.872, "alpha": 103.9, "beta": 93.61, "gamma": 91.63}, "sites": [["Mg", "2i", 0.2332, 0.0833, 0.4485], ["Mg", "2i", 0.2531, 0.6398, 0.5388], ["Ta", "2i", 0.2449, 0.8447, 0.0087], ["Nb", "2i", 0.2833, 0.253, 0.7531], ["Nb", "2i", 0.2821, 0.4931, 0.2322], ["O", "2i", 0.0609, 0.7017, 0.1358], ["O", "2i", 0.067, 0.4185, 0.632], ["O", "2i", 0.0958, 0.173, 0.1027], ["O", "2i", 0.1348, 0.9557, 0.617], ["O", "2i", 0.3779, 0.3447, 0.3807], ["O", "2i", 0.3918, 0.5875, 0.8864], ["O", "2i", 0.4106, 0.0489, 0.8854], ["O", "2i", 0.4287, 0.7971, 0.3814]], "relaxed_in": "r²SCAN", "starting_structure": "a calculated one from the Alexandria database"}, "values": {"bulk_modulus_GPa": 177, "shear_modulus_GPa": 88.0, "young_modulus_GPa": 226, "poisson_ratio": 0.29, "elastically_stable": true, "elastic_constants_GPa": {"C11": 333, "C12": 127, "C13": 112, "C22": 307, "C23": 129, "C33": 248, "C44": 94.6, "C55": 84.1, "C66": 96.2, "C14": -15.2, "C15": -12.8, "C16": -4.8, "C24": -12.5, "C25": -9.5, "C26": 15.3, "C34": -11.7, "C35": -10.1, "C36": 18.2, "C45": 9.5, "C46": 6.3, "C56": 4.6}, "density_g_per_cm3": 6.18, "hydrostatic_bulk_modulus_GPa": 173, "bulk_modulus_bounds_GPa": [173, 180], "shear_modulus_bounds_GPa": [86.5, 89.6], "universal_anisotropy_index": 0.22, "bulk_over_shear_modulus": 2.01, "young_moduli_along_x_y_z_GPa": [259, 222, 179], "linear_compressibilities_along_x_y_z_per_TPa": [1.56, 1.6, 2.62], "longitudinal_sound_speed_km_per_s": 6.9, "transverse_sound_speed_km_per_s": 3.77, "mean_sound_speed_km_per_s": 4.21, "debye_temperature_K": 559, "minimum_lattice_thermal_conductivity_W_per_m_K": 1.6}, "ground_state": {"method": "r²SCAN", "program": "dft", "energy_above_hull_meV_per_atom": 109, "magnetic_order": "none"}, "notes_on_the_results": {"notes": ["The remaining notes are on the crystal's structure and ground state.", "In r²SCAN, a gap as narrow as this crystal's is often half the real one, or less."]}, "run_times": {"this_property": ["r²SCAN relaxation in a fixed cell for the elastic constants, 12 runs (26 atoms, 660 k-points): from 82 s (8 steps) to 2.8 min (9 steps) on 16 vCPUs (Intel Xeon), summing to 24 min."]}}